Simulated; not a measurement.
{"formula": "K2CdNp3O12", "space_group": "P-1", "property": "magnetic ordering temperature, exchange couplings and magnons", "method": {"name": "r²SCAN+U (U = 1 eV on Np) fit to collinear orders' energies, with a classical Monte Carlo", "program": "The DFT code and UppASD 6.0.2", "known_error": "Our tests had too few crystals with such spins to give its error."}, "notes": ["These values belong to the calculated collinear order, which may well not be the real one, and another order would have others.", "The couplings are from the energies of collinear orders, with the relaxed crystal held. 14 runs were made, in cells of up to 36 atoms. The k-meshes have 18 points.", "The Curie–Weiss temperature is much rougher than an ordering temperature, and can have the wrong sign where couplings compete.", "With the same couplings, quantum spins S would have mean-field and Curie–Weiss temperatures (S + 1)/S times as large as these classical ones.", "With a U the couplings and magnons may still be too strong. Classical spins order too low, which can hide that in the temperature.", "An element's sites are numbered as they come in the structure.", "The remaining notes are on the crystal's structure and ground state.", "The ground state's moments on neptunium are the spins alone, without the orbital moments that spin–orbit coupling brings. The real moments on neptunium, and their order, may be quite different, or they may vanish.", "With spin–orbit coupling a gap in r²SCAN+U is usually too narrow, so it needn't be nearer the real one than the gap without.", "r²SCAN+U can choose the wrong magnetic order, or give one to a crystal that really has none.", "With a U, an order of the f orbitals can distort a crystal far more than it really does."], "caution": "Some of these results are doubtful; see the notes after them.", "structure": {"cell": {"a": 7.569, "b": 7.675, "c": 7.732, "alpha": 62.69, "beta": 63.36, "gamma": 63.35}, "sites": [["K", "2i", 0.4664, 0.6744, 0.695], ["Cd", "1a", 0, 0, 0], ["Np", "1b", 0, 0, 0.5], ["Np", "1c", 0, 0.5, 0], ["Np", "1d", 0.5, 0, 0], ["O", "2i", 0.0687, 0.6718, 0.7082], ["O", "2i", 0.082, 0.0556, 0.6583], ["O", "2i", 0.089, 0.6581, 0.0515], ["O", "2i", 0.2899, 0.9238, 0.3346], ["O", "2i", 0.3221, 0.3023, 0.9302], ["O", "2i", 0.341, 0.9318, 0.9229]], "relaxed_in": "r²SCAN+U (U = 1 eV on Np)", "starting_structure": "a calculated one from the Alexandria database"}, "values": {"curie_temperature_K": null}, "ground_state": {"method": "r²SCAN+U", "program": "dft", "energy_above_hull_meV_per_atom": 100, "magnetic_order": "ferromagnetic", "kind_of_order_is_decided_in_this_method": false}, "notes_on_the_results": {"notes": ["Because of the f moments of Np, none of the figures below is given as a value.", "They are fitted to E = −Σ J e·e over pairs of unit vectors, so a positive J favours parallel spins. There are 6 couplings, out to 8.0 Å, which take in those of longer bonds. Of the couplings, 1 is too small to tell from none, and taken as none. The fit misses the energies by 0.00 meV per spin, where those energies span 0.28 meV per spin. The spins are Np3 1.0 μB, by the orders' net moments. Spin–orbit coupling is left out, and the functional describes the f moments of Np badly, so what follows may be far from the truth.", "The chief couplings in meV, each with the first atom's number of such neighbours: Np3–Np3 0.00 (2 at 7.57 Å), 0.00 (2 at 7.67 Å), +0.09 (2 at 8.01 Å), 0.00 (2 at 8.01 Å), +0.04 (2 at 8.04 Å).", "All of one atom's couplings add up to: Np3 +0.27 meV.", "Cooled in UppASD, the model ends in another collinear order, under 0.01 meV per spin below this order. That gain is 1.6% of the cooled state's energy. In that state the Np3–Np3 pairs at 7.57 Å that are parallel in this order have a mean cosine of −1.00, and the Np3–Np3 pairs at 7.67 Å that are parallel in this order have a mean cosine of −1.00.", "In a classical Monte Carlo (UppASD) the cooled state orders at 0.51 K, against 1.1 K in mean field. That state isn't the collinear order that was calculated. In one direction its order has next to no stiffness, since its layers or chains are hardly coupled or since couplings cancel, and a lone layer or chain of such spins never quite orders. So the Monte Carlo's figure is only an estimate: the temperature at which the order spreads across the finite sample that was simulated, or across one of its layers. Whether and where the real crystal orders would depend on its anisotropy and on quantum fluctuations, which are left out. The Curie–Weiss temperature is +1.0 K for these classical spins.", "The remaining notes are on the crystal's structure and ground state.", "The crystal's relaxation moved far from the starting structure.", "The crystal's relaxation began in space group R-3m with 18 atoms in the primitive cell, and didn't keep that symmetry.", "The magnetic order is undecided, since the lowest states are too close to rank with confidence. The spins lie 7.6 Å or more apart and hardly couple, so they would be paramagnetic at all but the lowest temperatures."]}, "run_times": {"this_property": ["r²SCAN+U single point, 14 runs (36 atoms, 18 k-points, spin-polarised): 68 s to 2.2 min each on 16 vCPUs (Intel Xeon), summing to 23 min.", "UppASD, classical Heisenberg Monte Carlo temperature scan with the model's ground state (1 spin and 5 couplings per cell, supercells of some thousands of spins): 59 s on 16 vCPUs (AMD EPYC).", "Together these used 6.3 vCPU-hours."]}}